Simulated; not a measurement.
{"formula": "Al2Ti7O15", "space_group": "C2/m", "property": "surface energy and work function", "of": {"face": "(0 0 1)", "terminations": ["O, with 2 O at 0.97 Å beneath it as cut", "2 O, with Ti at 0.10 Å beneath it as cut"]}, "method": {"name": "r²SCAN on a slab", "program": "dft", "known_error": "In our r²SCAN tests on four faces of Fe and Ni, work functions were 0.25 to 1.0 eV too low, and Fe's mean surface energy matched measurement; other magnets' are untested."}, "notes": ["The slab was started in the crystal's magnetic order, and no other was tried at the face.", "The surface stress is rough: in our test on one face of a metal, it went from 0.8 to 1.9 N/m with the mesh and the thickness.", "The moments are sizes, for each element's outermost atoms, however deep those lie. Each is within a sphere whose radius is about 0.4 of its atom's shortest bond, so a change in that bond at the face changes the value by that alone.", "The cut breaks 14.9 Ti–O (2.07 Å) bonds per nm², for the two new faces together.", "The slab's two sides differ, so its energy and stress are their means, and any pair of numbers is in the order of the terminations.", "In r²SCAN+U (U = 1.4 eV on Ti) the crystal is a metal. Here it's relaxed and cut without the U, since our slabs can't be started from the orbitals that it fills with one. The slab's d or f electrons may still have settled in other orbitals than the crystal's, which isn't checked directly.", "The slab's atoms weren't shaken in DFT, so any distortion that orders the orbitals at the face may have been missed. In our tests with a U on six faces whose ions have a choice of orbitals, shaking lowered two surface energies, by 12 and 23%.", "The slab is bare and stoichiometric. A learned potential (PET-OMat) chose its cut and starting positions, from which r²SCAN relaxed it, with its middle held. A reconstruction may have been missed, and no other thickness was tried.", "The remaining notes are on the crystal's structure and ground state.", "Without a U, r²SCAN can turn an insulating oxide or halide with moments into a metal.", "r²SCAN can give a metal moments that are too large, or that the real one lacks, and can choose the wrong order."], "caution": "The crystal's structure or ground state is in some doubt; see the notes after the results.", "structure": {"cell": {"a": 18.059, "b": 2.968, "c": 9.442, "beta": 98.53}, "sites": [["Al", "4i", 0.1582, 0, 0.7232], ["Ti", "2a", 0, 0, 0], ["Ti", "4i", 0.1886, 0, 0.3845], ["Ti", "4i", 0.3224, 0, 0.9532], ["Ti", "4i", 0.4907, 0, 0.649], ["O", "2c", 0, 0, 0.5], ["O", "4i", 0.0082, 0, 0.2127], ["O", "4i", 0.1877, 0, 0.1859], ["O", "4i", 0.2001, 0, 0.9078], ["O", "4i", 0.2265, 0, 0.6026], ["O", "4i", 0.3817, 0, 0.6062], ["O", "4i", 0.3925, 0, 0.3048], ["O", "4i", 0.4254, 0, 0.9919]], "relaxed_in": "r²SCAN", "starting_structure": "a measured one from the Crystallography Open Database", "slab": {"atoms": 48, "thickness_A": 18.7, "surface_cell": {"a": 2.97, "b": 9.15, "gamma": 99.3}}}, "values": {"mean_surface_energy_J_per_m2": 1.09, "work_function_eV": [4.37, 3.18], "mean_tensile_surface_stress_averaged_over_directions_N_per_m": 0.9, "outer_atoms_move_out_from_slab_middle_A": [{"O": -0.28}, {"O": {"least": 0.01, "greatest": 0.22}}], "moment_within_spheres_of_topmost_atoms_μB": [{"Ti": 0.19}, {"Ti": 0.42}], "their_moment_within_spheres_in_the_crystal_μB": [{"Ti": 0.39}, {"Ti": 0.39}]}, "ground_state": {"method": "r²SCAN", "program": "dft", "energy_above_hull_meV_per_atom": 5, "magnetic_order": "ferromagnetic", "kind_of_order_is_decided_in_this_method": false}, "notes_on_the_results": {"notes": ["Another cut of this face gives 1.02 J/m².", "The remaining notes are on the crystal's structure and ground state.", "The magnetic order is undecided, since the lowest states are too close to rank with confidence."]}, "run_times": {"this_property": ["The learned potential PET-OMat, first guess at the structure, which DFT may not use (24 atoms): 8 s on 4 vCPUs (AMD EPYC).", "The learned potential PET-OMat, screening and relaxations of candidate slabs, 5 runs: from 9 s (at most 96 atoms) to 5.3 min (at most 96 atoms, 12 faces) on 16 vCPUs (Intel Xeon), summing to 12 min.", "r²SCAN relaxation in a fixed cell, 3 runs (spin-polarised, cell with vacuum): from 16 min (48 atoms, 52 k-points, 7 steps) to 1.8 h (96 atoms, 28 k-points, 13 steps) on 16 vCPUs (AMD EPYC), summing to 3.1 h.", "r²SCAN relaxation in a fixed cell (168 atoms, 8 k-points, spin-polarised, cell with vacuum, 10 steps): 3.9 h on 32 vCPUs (Intel Xeon).", "r²SCAN single point, 5 runs (spin-polarised): from 4.2 min (24 atoms, 912 k-points) to 9.1 min (48 atoms, 114 k-points, cell with vacuum) on 16 vCPUs, summing to 30 min.", "r²SCAN single point, 3 runs (spin-polarised): from 3.2 min (48 atoms, 420 k-points) to 64 min (168 atoms, 18 k-points, cell with vacuum) on 32 vCPUs, summing to 81 min.", "Together these used 227 vCPU-hours.", "These runs were for 4 cuts of its faces together."]}}